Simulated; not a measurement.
{"series": "CH3* → CH2* + H* on MnP-type RhSi(011)", "what_changes": "the layer that covers the face", "about": "These values are gathered from the members' own records, and the series may have further members that aren't given here. A pair of members is compared in the methods that have both. The methods disagree on it if two put it in opposite orders, each by more than any stated margin, and it's otherwise too close to tell if one is within that margin. Signs are counted likewise. A percentage is null where the mean size is within the margin. Agreement between methods doesn't show that they're right.", "quantities": [{"quantity": "the top above the reactants, in eV", "methods_and_checks": ["Plane-wave PAW DFT. rev-vdW-DF2 made the structures and vibrations, from starts that learned potentials proposed, and r²SCAN+rVV10, optB88-vdW and RPBE are single points on those structures. optB88-vdW is close kin to rev-vdW-DF2, so their agreement shows little. RPBE has no dispersion, so it binds large fragments too weakly, to the slab and to each other. A star marks what is adsorbed. Energies are electronic, with no zero-point energy unless they say so. PET-MAD ran with D3 dispersion. A covered cell keeps its whole layer, and no barrier to getting through that is counted. Against 15 barriers of small molecules on Ru, Rh, Ir and NiAl, derived from measurements (three are those of functionals that match molecular beams, one of them RPBE), the mean absolute error was 0.41 eV (46% of the mean size) in rev-vdW-DF2, 0.50 (55%) in r²SCAN+rVV10, 0.35 (39%) in optB88-vdW and 0.16 (18%) in RPBE. On average rev-vdW-DF2 put the 7 from the gas 0.56 eV (77%) too low, the 5 splittings on the surface 0.29 eV (31%) too low and the 3 recombinations 0.28 eV (22%) too high. In rev-vdW-DF2, 29 differences between them of over 0.2 eV (0.87 on average) were 58% off, and 86% had the right sign. So rev-vdW-DF2 missed our pass mark (0.2 eV and 25%, with differences under 50% off and 85% right in sign). RPBE met it. Trends between faces are barely tested. No measured case had a halogen, a precursor or a large ligand, or was on Mo or a silicide. That check is of clean faces. Among spectators only two values were checked, water's binding among O on Ru and CO's barrier to burning among O on Rh (with 0.44 of a layer, against the measured 0.5), and the mean absolute error was 0.18 eV (20% of the mean size) in rev-vdW-DF2, 0.33 (37%) in r²SCAN+rVV10, 0.18 (21%) in optB88-vdW and 0.27 (30%) in RPBE. These are too few for a pass."], "members": [{"member": "none", "rev-vdW-DF2": 1.26, "r²SCAN+rVV10": 1.33, "optB88-vdW": 1.34, "RPBE": 1.49}, {"member": "CH3*, 14 in the cell, or 8.8 a nm²", "note": "Its own record lists doubts.", "rev-vdW-DF2": 0.75, "r²SCAN+rVV10": 0.83, "optB88-vdW": 0.83, "RPBE": 0.75}], "agreement": {"margin": 0.05, "all methods but RPBE": {"on_each_member's_sign": {"agree": 2, "disagree": 0}, "on_each_pair's_order": {"agree": 1, "disagree": 0}}, "all methods": {"on_each_member's_sign": {"agree": 2, "disagree": 0}, "on_each_pair's_order": {"agree": 1, "disagree": 0}}, "r²SCAN+rVV10 against rev-vdW-DF2": {"on_each_member's_sign": {"agree": 2, "disagree": 0}, "on_each_pair's_order": {"agree": 1, "disagree": 0}, "mean_difference": 0.075, "mean_absolute_difference_as_percent_of_the_mean_size": 7.5, "mean_absolute_difference_in_changes_between_members_as_percent_of_their_mean_size": 2.0}, "optB88-vdW against rev-vdW-DF2": {"on_each_member's_sign": {"agree": 2, "disagree": 0}, "on_each_pair's_order": {"agree": 1, "disagree": 0}, "mean_difference": 0.08, "mean_absolute_difference_as_percent_of_the_mean_size": 8.0, "mean_absolute_difference_in_changes_between_members_as_percent_of_their_mean_size": 0.0}, "RPBE against rev-vdW-DF2": {"on_each_member's_sign": {"agree": 2, "disagree": 0}, "on_each_pair's_order": {"agree": 1, "disagree": 0}, "mean_difference": 0.115, "mean_absolute_difference_as_percent_of_the_mean_size": 11.4, "mean_absolute_difference_in_changes_between_members_as_percent_of_their_mean_size": 45.1}}}]}